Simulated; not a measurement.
{"material": "amorphous As₁₇Te₈₃", "family": "infrared chalcogenide glasses", "design": {"base": "Te", "second": "As", "second_percent": 17, "third": null, "third_percent": 0, "fourth": null, "fourth_percent": 0}, "nominal_atomic_percent": {"As": 17.0, "Te": 83.0}, "method": "One cell of this glass. A learned potential (a NEP) made a melt of about 100 atoms at 1400 K. The DFT code then cooled it on r²SCAN+rVV10's own forces, from 1200 to 300 K at 14 K/ps under 0.3 GPa, at Γ, with large-core PAW datasets, a cutoff of 300 eV, a smearing of 0.15 eV, steps of 12 fs and a loose convergence of the electrons. It then relaxed the atoms and the volume at 0 K, with its usual datasets. One cell's values scatter about the glass's. The load was chosen to bring six trial glasses near their measured densities when a learned potential cooled them. So fast a quench leaves more disorder than a real glass has, and the composition may really crystallise or unmix. The DFT code calculated the cells in r²SCAN+rVV10 at Γ, without spin. A cell counts as relaxed if no force is over 0.15 eV/Å. A learned potential proposes how the ions follow a strain or a field, and directions in which it slides are pinned. That can leave one cell's modulus a fifth too high. The moduli are Voigt's averages, an upper bound. Neighbours are counted within 0.4 Å of the sum of their covalent radii but not across four-membered rings, and their means are over the atoms. The mean bond length averages each kind of bond's median. The formation energy is from the elements' crystals, in the same build and at the same cutoff but on their own k-meshes, with no correction. The electrons' responses are plain r²SCAN's. ε∞ and the Born charges are by perturbation theory, on a shifted 2×2×2 mesh. The spectrum is the DFT code's, of independent electrons on a 2×2×2 mesh, with the empty bands raised by HSE06's shift. Tauc's line is fitted where α is 100,000 to 400,000 per cm. The index is at 1550 nm, from that spectrum alone. The index leaves out the defects' absorption, below the Tauc gap or under 0.25 eV in r²SCAN. From that cut up to the foot of the range of Tauc's fit, or to 0.2 eV above the cut if that is higher, ε₂ is capped by a curve of Tauc's form, (1 − cut/E)², which is scaled to meet the spectrum there, so that ε₂ falls to zero with no step. That shape is a choice. The cut, and the share of ε₂ that the cap keeps, are the whole glass's. A nearly gapless cell's index can be a fifth from the others'. In plain r²SCAN this cell's gap is 0.65 eV at Γ, but 0.44 eV on the spectrum's mesh, so a gap at Γ overstates its band gap.", "check_against_measurements": "None of these values has been checked against measurements.", "atoms_in_the_cell": {"As": 16, "Te": 81}, "density_g_per_cm3": 5.472, "youngs_modulus_gpa": null, "mean_coordination": 2.186, "mean_bond_length_angstrom": 2.732, "formation_energy_ev_per_atom": 0.113, "static_dielectric_constant": 25.722, "refractive_index": 4.355, "tauc_gap_ev": 0.668, "bulk_modulus_gpa": null, "shear_modulus_gpa": null, "electronic_dielectric_constant": 16.367, "hse06_gap_between_levels_at_gamma_ev": 0.945, "failures": [], "structure_relaxed_by_dft": {"cubic_cell_side_angstrom": 15.183, "positions_angstrom": {"As": [[3.691, 1.113, 12.44], [2.396, 3.099, 13.255], [5.103, 3.178, 3.785], [8.299, 12.559, 5.9], [13.648, 4.753, 8.943], [9.43, 11.868, 13.859], [7.992, 11.373, 0.651], [7.42, 2.629, 0.886], [14.931, 8.025, 3.716], [9.691, 1.501, 11.74], [1.36, 1.89, 1.313], [12.486, 15.049, 5.861], [12.323, 2.599, 8.71], [14.291, 12.013, 15.168], [8.915, 9.755, 12.638], [13.863, 7.643, 5.922]], "Te": [[9.992, 4.427, 3.091], [12.864, 2.052, 3.019], [14.443, 12.013, 12.49], [3.216, 1.425, 4.168], [14.088, 4.993, 5.719], [10.803, 1.681, 1.029], [8.459, 13.787, 1.805], [11.859, 6.702, 8.901], [10.363, 4.078, 13.984], [10.03, 13.117, 3.962], [9.946, 10.022, 1.661], [7.099, 2.04, 11.62], [7.329, 1.753, 3.373], [0.525, 11.689, 9.175], [6.303, 12.221, 8.665], [0.218, 1.88, 14.074], [14.914, 8.336, 9.584], [1.715, 14.578, 12.256], [14.296, 11.042, 6.139], [2.409, 5.699, 1.543], [4.254, 3.241, 9.849], [11.417, 8.195, 5.043], [2.393, 10.657, 2.138], [11.945, 12.666, 11.566], [7.039, 6.051, 5.064], [11.976, 15.155, 14.421], [10.66, 1.827, 5.783], [5.352, 13.453, 3.034], [1.597, 3.805, 10.805], [1.393, 9.113, 14.505], [13.685, 10.329, 3.421], [0.19, 0.396, 9.196], [3.312, 1.807, 6.993], [6.655, 4.431, 12.932], [11.885, 6.222, 2.152], [7.584, 6.21, 11.011], [10.249, 6.213, 6.701], [8.911, 14.39, 10.51], [11.888, 12.815, 0.766], [8.443, 8.615, 8.45], [10.302, 6.253, 12.136], [10.177, 8.129, 14.305], [1.976, 8.846, 4.877], [12.018, 13.866, 8.128], [12.792, 4.926, 14.986], [13.839, 4.632, 11.642], [14.609, 1.292, 6.686], [0.368, 4.075, 2.41], [1.027, 6.343, 14.389], [1.244, 5.463, 7.167], [2.746, 12.802, 3.891], [6.503, 11.31, 4.371], [2.119, 9.621, 10.226], [8.722, 1.181, 7.642], [4.306, 8.919, 12.975], [13.306, 1.399, 10.873], [8.168, 8.113, 3.124], [6.512, 8.001, 14.437], [2.468, 13.492, 8.272], [13.855, 7.502, 11.949], [4.728, 12.446, 13.846], [6.407, 9.799, 9.954], [13.861, 9.457, 0.224], [4.324, 11.983, 6.701], [3.184, 6.245, 5.375], [10.693, 10.32, 10.749], [7.672, 13.552, 12.862], [6.934, 14.777, 6.208], [6.168, 7.861, 6.918], [5.253, 3.766, 6.402], [3.815, 13.016, 11.161], [2.122, 12.342, 15.061], [4.84, 3.101, 0.569], [10.051, 3.31, 9.853], [4.719, 6.021, 9.467], [14.79, 0.237, 2.39], [5.741, 8.626, 1.926], [3.121, 6.62, 11.797], [7.765, 5.158, 1.557], [11.686, 11.359, 7.02], [4.548, 0.407, 14.867]]}}, "notes_on_the_results": {"why_null": "Values of youngs_modulus_gpa, bulk_modulus_gpa and shear_modulus_gpa that aren't known to be sound are left out."}, "run_times": ["melt and quench on a learned NEP in LAMMPS, and an anneal on PET-MAD-S 1.6, of which only 4 hot melts are used here, 6 runs (97 to 104 atoms): 600 to 1,588 s each on 4 vCPUs (AMD EPYC, Intel Xeon).", "r²SCAN+rVV10 dynamics in the DFT code, for one of a quench's four stages, 16 runs (97 to 104 atoms): 140 to 259 s each on one H100.", "r²SCAN+rVV10 relaxation, 4 runs (97 to 104 atoms): 166 to 643 s each on 8 vCPUs (AMD EPYC, Intel Xeon).", "r²SCAN optical spectrum and HSE06 levels in the DFT code, 4 runs (97 to 104 atoms): 139 to 224 s each on 16 vCPUs (AMD EPYC, Intel Xeon).", "r²SCAN+rVV10 elastic constants in the DFT code, with the ions' moves proposed by the learned potential PET-MAD-S 1.6, 4 runs (97 to 104 atoms): 277 to 792 s each on 16 vCPUs (AMD EPYC, Intel Xeon).", "r²SCAN response to a field in the DFT code, 4 runs (97 to 104 atoms): 27 to 54 s each on one H100.", "r²SCAN+rVV10 force constants in the DFT code, along moves proposed by the learned potential PET-MAD-S 1.6, 4 runs (97 to 104 atoms): 131 to 200 s each on 16 vCPUs (AMD EPYC, Intel Xeon)."]}